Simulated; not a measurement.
{"formula": "C9H6CoN6O2", "space_group": "C2/m", "property": "electric field gradients and quadrupole couplings", "method": {"name": "r²SCAN+rVV10", "program": "dft", "known_error": "In our tests on 74 crystals, none a known magnet or with a U, 83 quadrupole couplings lay typically 10% from the measured ones, but small ones can be far off, and in four salts with nearly degenerate d orbitals Fe's Mössbauer splittings were mostly 1.6 to 3 times too large."}, "notes": ["The gradients are for atoms at rest. Vzz is the tensor's principal value of largest size. A coupling is the size of eQVzz/h, for the isotope's tabulated quadrupole moment Q (Stone, IAEA, INDC(NDS)-0833, 2021). A site's number counts its element's sites in the structure's order.", "The gradients are those of the magnetic state, whose order, uneven filling of the orbitals or slight distortion can give a site a gradient or an asymmetry that the structure's symmetry forbids. Where it makes a site's atoms differ, the largest is given. An NQR line leaves out the hyperfine field of that order, which would split it.", "Our tests had no ²H, and no ¹⁴N in a molecule. Where water or a CH₃, NH₃ or NH₄ group turns, a measured coupling is an average, and can be far smaller.", "The remaining notes are on the crystal's structure and ground state.", "r²SCAN makes azides too stable beside N₂. So an azide can seem stable though the real one would release energy by giving off N₂.", "Without a U, the gap in r²SCAN+rVV10 of a compound with moments on an open d shell can be several times too narrow.", "r²SCAN+rVV10 can choose the wrong magnetic order, or give one to a crystal that really has none."], "caution": "The crystal's structure or ground state is in some doubt; see the notes after the results.", "values": {"sites": {"Co": {"Vzz_1e21_V_per_m2": 10.6, "asymmetry": 0.51, "Vzz_axis": "at 46° to its shortest bond (to O)", "isotope": "59Co", "quadrupole_coupling_size_MHz": 108, "highest_NQR_line_MHz": 22.5}, "C1": {"Vzz_1e21_V_per_m2": -3.3, "asymmetry": 0.46}, "C2": {"Vzz_1e21_V_per_m2": 2.58, "asymmetry": 0.32}, "C3": {"Vzz_1e21_V_per_m2": 3.36, "asymmetry": 0.37}, "C4": {"Vzz_1e21_V_per_m2": 2.55, "asymmetry": 0.33}, "C5": {"Vzz_1e21_V_per_m2": 3.24, "asymmetry": 0.03}, "C6": {"Vzz_1e21_V_per_m2": -2.72, "asymmetry": 0.0}, "O": {"Vzz_1e21_V_per_m2": -12.7, "asymmetry": 0.66, "isotope": "17O", "quadrupole_coupling_size_MHz": 7.89, "highest_NQR_line_MHz": 2.21}, "N1": {"Vzz_1e21_V_per_m2": -4.52, "asymmetry": 0.12, "isotope": "14N", "quadrupole_coupling_size_MHz": 2.23, "highest_NQR_line_MHz": 1.74}, "N2": {"Vzz_1e21_V_per_m2": 6.31, "asymmetry": 0.15, "isotope": "14N", "quadrupole_coupling_size_MHz": 3.12, "highest_NQR_line_MHz": 2.45}, "N3": {"Vzz_1e21_V_per_m2": -0.91, "asymmetry": 0.0, "isotope": "14N", "quadrupole_coupling_size_MHz": 0.45, "highest_NQR_line_MHz": 0.338}, "N4": {"Vzz_1e21_V_per_m2": -2.27, "asymmetry": 0.52, "isotope": "14N", "quadrupole_coupling_size_MHz": 1.12, "highest_NQR_line_MHz": 0.988}, "N5": {"Vzz_1e21_V_per_m2": -7.31, "asymmetry": 0.79, "isotope": "14N", "quadrupole_coupling_size_MHz": 3.61, "highest_NQR_line_MHz": 3.42}, "H1": {"Vzz_1e21_V_per_m2": 2.86, "asymmetry": 0.1, "isotope": "2H", "quadrupole_coupling_size_MHz": 0.197, "highest_NQR_line_MHz": 0.153}, "H2": {"Vzz_1e21_V_per_m2": 2.88, "asymmetry": 0.03, "isotope": "2H", "quadrupole_coupling_size_MHz": 0.199, "highest_NQR_line_MHz": 0.151}, "H3": {"Vzz_1e21_V_per_m2": 2.82, "asymmetry": 0.11, "isotope": "2H", "quadrupole_coupling_size_MHz": 0.195, "highest_NQR_line_MHz": 0.152}}}, "structure": {"cell": {"a": 14.228, "b": 7.04, "c": 11.25, "beta": 117.32}, "sites": [["Co", "4e", 0.25, 0.25, 0], ["C", "4i", 0.1247, 0, 0.3659], ["C", "4i", 0.1312, 0, 0.6169], ["C", "4i", 0.1443, 0, 0.7567], ["C", "8j", 0.1238, 0.1719, 0.4267], ["C", "8j", 0.1272, 0.1705, 0.5517], ["C", "8j", 0.1454, 0.1535, 0.1788], ["O", "8j", 0.151, 0.1596, 0.811], ["N", "4i", 0.1324, 0, 0.244], ["N", "4i", 0.3393, 0, 0.0259], ["N", "4i", 0.4301, 0, 0.1082], ["N", "4i", 0.4827, 0, 0.8114], ["N", "8j", 0.1646, 0.0976, 0.0814], ["H", "8j", 0.12, 0.3055, 0.3773], ["H", "8j", 0.1272, 0.3027, 0.6012], ["H", "8j", 0.1389, 0.2993, 0.2028]], "relaxed_in": "r²SCAN+rVV10", "starting_structure": "a measured one from the Crystallography Open Database"}, "ground_state": {"method": "r²SCAN+rVV10", "program": "dft", "energy_above_hull_meV_per_atom": 270, "magnetic_order": "ferromagnetic", "kind_of_order_is_decided_in_this_method": false}, "notes_on_the_results": {"notes": ["By Löwdin's projections, Co's d orbitals hold 7.27 electrons, and dxy + dx²−y² − (dxz + dyz)/2 − dz² is +0.40, with z along the axis of Vzz. These counts move charge from anions to cations, so they compare only between sites with like neighbours, and to about 0.03 electron. A positive imbalance makes Vzz more positive, but uneven p orbitals, which aren't counted, often outweigh it.", "The remaining notes are on the crystal's structure and ground state.", "The magnetic order is undecided, since the lowest states are too close to rank with confidence."]}, "run_times": {"this_property": ["r²SCAN+rVV10 single point with electric field gradients (48 atoms, 100 k-points, spin-polarised): 86 s on 16 vCPUs (AMD EPYC).", "r²SCAN+rVV10 single point (48 atoms, 100 k-points, spin-polarised): 2.0 min on 16 vCPUs (AMD EPYC).", "Together these used 55 vCPU-minutes."]}}